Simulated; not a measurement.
{"formula": "Ag2FeSnSe4", "space_group": "Pmn2_1", "property": "altermagnetism and spin splitting", "method": {"name": "r²SCAN+rVV10", "program": "dft", "known_error": "Its classing of a given order agreed with a second analysis for all 137 antiferromagnets in our tests, so it is as sure as the calculated order and structure."}, "notes": ["The values leave out spin–orbit coupling.", "The remaining notes are on the crystal's structure and ground state.", "r²SCAN+rVV10 can choose the wrong magnetic order, or give one to a crystal that really has none."], "caution": "The crystal's structure or ground state is in some doubt; see the notes after the results.", "values": {"is_altermagnet": false, "largest_spin_moment_within_a_sphere_μB": 3.31, "best_other_order_less_best_altermagnet_meV_per_magnetic_atom": -8.4}, "structure": {"cell": {"a": 8.157, "b": 7.322, "c": 6.925}, "sites": [["Ag", "4b", 0.2475, 0.1789, 0], ["Fe", "2a", 0, 0.3353, 0.4763], ["Sn", "2a", 0, 0.6601, 0.9833], ["Se", "2a", 0, 0.3426, 0.8276], ["Se", "2a", 0, 0.6421, 0.3548], ["Se", "4b", 0.2411, 0.1638, 0.3758]], "relaxed_in": "r²SCAN+rVV10", "starting_structure": "a calculated one from the Materials Cloud three-dimensional crystals database, as copied in the data set Massive Atomic Diversity"}, "ground_state": {"method": "r²SCAN+rVV10", "program": "dft", "energy_above_hull_meV_per_atom": 46, "magnetic_order": "antiferromagnetic"}, "notes_on_the_results": {"notes": ["In the calculated order, spins are parallel out to 6.92 Å, and opposed in all of the Fe–Fe pairs at 7.26 Å and in all at 7.32 Å. The real crystal's pattern can be another.", "It isn't an altermagnet, since a translation takes one spin's atoms to the other's, which makes the two spins' bands the same at every k-point. Of the orders that were searched, the best altermagnet lies 8.4 meV per Fe higher. That compares the best order of each sort on the structure and k-points of the search's rougher runs, and so leaves out what each gains by relaxing.", "The remaining notes are on the crystal's structure and ground state.", "Calculated moments can open a gap as narrow as this crystal's in one that is really a metal, as r²SCAN's do in TaSe₂, though a real gap may also be wider."]}}